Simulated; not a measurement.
{"step": "CH3OH* → CH2OH* + H*", "face": "CoSi₂(111)", "about": "Part of a network of reactions for the thermal atomic layer deposition of CoSi2 on itself. The slab was cut from the crystal at rev-vdW-DF2's lattice (a = 5.349 Å), and is 10.7 Å thick, with its lowest 50% of atoms held and Si outermost. In rev-vdW-DF2 it had the lowest surface energy of 18 endings of 9 low-index faces that aren't polar, each in its smallest cell, at chemical potentials midway between those of the film's equilibria with its two neighbouring solids. In rev-vdW-DF2's tests of this slab with Cl, CO and an adatom, a finer k-mesh than the energies' moved an energy of adsorption by up to 0.02 eV (1.6%), a wider cell (where the site was the same) by 0.01 eV (1.2%), and more held layers by 0.09 eV (7.5%), where the percentages are of those energies' mean size.", "method": "Plane-wave PAW DFT in our DFT code. rev-vdW-DF2 made the structures and vibrations, from starts that learned potentials proposed, and r²SCAN+rVV10, optB88-vdW and RPBE are single points on those structures. optB88-vdW is close kin to rev-vdW-DF2, so their agreement shows little, and RPBE has no dispersion, so it binds large fragments too weakly. A star marks what is adsorbed. Each fragment is alone in its cell on a clean face, where a film that grows is crowded and rough. Energies are electronic, with no zero-point energy unless they say so. The slab is Co36Si72, with its lowest 54 atoms held, in a cell of 1.12 nm² by 27.5 Å, with a dipole correction. Its k-mesh is 2×2 shifted for structures and 3×3 shifted for energies, which are extrapolated from a Gaussian smearing of 0.2 eV. Each energy had a search for lower electronic states. rev-vdW-DF2's also tested for a magnet, and the other methods have spin only where it found one. Wavenumbers are with the slab held still, so by the reduced mass the stretch of a bond to one of its atoms is too low, by up to about half where that atom is much the lighter. Reactants and products are each at their lowest found, and apart, from runs that aren't among those timed here. Free molecules and solids were relaxed in rev-vdW-DF2 too, in cells and meshes of their own, and each method has one cutoff for them and the slab. Atoms count as bonded within 1.22 times the sum of their covalent radii plus 0.1 Å, and hollows of different stacking aren't told apart.", "search": "The learned potential PET-MAD began 18 scans and 40 guesses with the bonds half made, and refined the lowest, which it also tried at 24 other places. Another learned potential climbed from 32 copies of the lowest tops. DFT tried 4 of the lowest paths, and a lower one may exist. Moves between sites and conformers are taken to be faster than the step. One calculator jumped between all these structures, which is the likely cause of any warning on its trajectory's energy.", "known_errors": ["Against 15 barriers of small molecules on Ru, Rh, Ir and NiAl, derived from measurements (three are those of functionals that match molecular beams, one of them RPBE), the mean absolute error was 0.41 eV (46% of the mean size) in rev-vdW-DF2, 0.50 (55%) in r²SCAN+rVV10, 0.35 (39%) in optB88-vdW and 0.16 (18%) in RPBE. On average rev-vdW-DF2 put the 7 from the gas 0.56 eV (77%) too low, the 5 splittings on the surface 0.29 eV (31%) too low and the 3 recombinations 0.28 eV (22%) too high. In rev-vdW-DF2, 29 differences between them of over 0.2 eV (0.87 on average) were 58% off, and 86% had the right sign. So rev-vdW-DF2 missed our pass mark (0.2 eV and 25%, with differences under 50% off and 85% right in sign). RPBE met it. Trends between faces are barely tested. No measured case had a halogen, a precursor or a large ligand, or was on Mo or a silicide.", "A random 162 steps were searched again on PET-MAD alone, about three times as hard and from another seed. In rev-vdW-DF2 its top was over 0.1 eV lower (about 14% of a typical barrier) in 24, and that much higher in 11. Only 10 of the lower ones were converged saddles that lead to the products, and those were at most 0.5 eV lower.", "As a test of the program alone, VASP made r²SCAN+rVV10 single points on the same structures for 1099 steps of smaller fragments without spin. Its barriers differed from our DFT code's by a mean 0.004 eV (0.6% of their mean size), and by at most 0.03."], "outcome": "The top is a saddle that was converged on DFT's forces, with a negative curvature along its mode. DFT relaxations from its two sides gave the structures before and after it. Those could stop at 0.05 eV/Å, so either may be a shelf and no true minimum.", "top_above_the_reactants_eV": {"rev-vdW-DF2": 1.34, "r²SCAN+rVV10": 1.24, "optB88-vdW": 1.47, "RPBE": 1.52, "range": "0.28 eV, 20% of their mean size (0.23 eV without RPBE)"}, "top_above_the_free_molecule_eV": {"rev-vdW-DF2": 0.78, "r²SCAN+rVV10": 0.54, "optB88-vdW": 0.91, "RPBE": 1.47, "range": "0.93 eV, 101% of their mean size (0.37 eV without RPBE)", "signs": "agree"}, "reaction_energy_eV": {"rev-vdW-DF2": 0.17, "r²SCAN+rVV10": 0.08, "optB88-vdW": 0.2, "RPBE": 0.22, "range": "0.14 eV, 84% of their mean size (0.12 eV without RPBE)", "signs": "agree"}, "rates": {"about": "By transition-state theory, at kT/h over the highest in free energy of the top and the two sides, with no tunnelling, diffusion or count of equivalent paths. Where two fragments meet, a constant is per site, and is to be multiplied by both coverages. The adsorbate's atoms vibrate harmonically on a rigid slab, with imaginary modes and those under 50 cm⁻¹ raised to that, which understates the entropy of what is loosely bound.", "°C": [200, 300, 400], "forward": {"rev-vdW-DF2_zero_point_change_to_the_top_eV": -0.14, "rev-vdW-DF2_prefactor_over_the_top_at_300_°C_per_s": "3.4e+11", "log10_rate_constant_per_s": {"rev-vdW-DF2": [-1.2, 1.0, 2.6], "r²SCAN+rVV10": [-0.2, 1.9, 3.3], "optB88-vdW": [-2.7, -0.2, 1.6], "RPBE": [-3.2, -0.6, 1.2], "range": [3.0, 2.5, 2.1], "range_without_RPBE": [2.5, 2.1, 1.7]}}, "backward": {"rev-vdW-DF2_zero_point_change_to_the_top_eV": 0.0, "rev-vdW-DF2_prefactor_over_the_top_at_300_°C_per_s": "1.2e+12", "log10_rate_constant_per_s": {"rev-vdW-DF2": [-0.3, 1.9, 3.4], "r²SCAN+rVV10": [-0.2, 1.9, 3.5], "optB88-vdW": [-1.4, 1.0, 2.6], "RPBE": [-1.8, 0.6, 2.3], "range": [1.6, 1.3, 1.2], "range_without_RPBE": [1.2, 0.9, 0.9]}}, "from_the_gas": {"about": "Of an ideal gas that is trapped at every collision, and then either leaves or takes this step, on 15 sites a nm².", "collisions_per_site_and_s_at_10_Pa": [14000.0, 13000.0, 12000.0], "log10_chance_per_collision": {"rev-vdW-DF2": [-12.1, -10.7, -9.7], "r²SCAN+rVV10": [-9.5, -8.5, -7.8], "optB88-vdW": [-13.4, -11.8, -10.6], "RPBE": [-19.4, -16.8, -14.8], "range": [9.9, 8.3, 7.0], "range_without_RPBE": [3.9, 3.3, 2.8]}}}, "in_rev-vdW-DF2": {"apart": {"CH3OH*": "O to 1 Si", "CH2OH*": "C to 1 Si", "H*": "H to 1 Co and 1 Si"}, "along_the_path": {"before": {"eV_against_the_top_on_the_structures_mesh": -1.37, "parting_C1–H3_Å": 1.1, "bonded": "O to 1 Si"}, "top": {"eV_against_the_top_on_the_structures_mesh": 0.0, "parting_C1–H3_Å": 1.47, "bonded": "C to 1 Co; H to 1 Co; O to 1 Si"}, "after": {"eV_against_the_top_on_the_structures_mesh": -0.35, "parting_C1–H3_Å": 2.14, "bonded": "C to 1 Co and 1 Si; H to 1 Co and 1 Si; O to 1 Si"}}, "at_the_top": {"bonds_to_the_slab_Å": {"C1–Co(s)": [2.18], "H3–Co(s)": [1.54], "O5–Si(s)": [2.02]}, "own_bonds_Å": {"C1–H2": 1.1, "C1–H4": 1.1, "C1–O5": 1.48, "O5–H6": 0.99}, "bader_charge_e": -0.3, "bader_charges_e": {"C1": 0.2, "H2": 0.08, "H3": -0.08, "H4": 0.06, "O5": -1.13, "H6": 0.57}, "work_function_eV": {"clean": 5.15, "with_it": 4.44}, "d_band_centre_of_the_bonded_atoms_when_clean_eV": -1.26, "largest_move_of_a_slab_atom_Å": 0.32, "wavenumbers_cm-1": "837i 125 147 219 249 441 604 670 821 843 1050 1197 1267 1399 1833 2947 3008 3450", "structure_Å": "C1 0.00 0.00 1.73; H2 0.71 0.84 1.72; H3 -1.23 -0.36 1.02; H4 -0.64 0.10 2.62; O5 0.84 -1.20 1.90; H6 0.28 -2.01 1.99; Co(s) -0.62 -0.02 -0.36; Si(s) 1.36 -1.23 -0.05"}}, "notes": ["No barrier was sought between the gas and its adsorbed state."], "run_times": ["a search for a fragment's poses with the learned potential PET-MAD (114 atoms): 415 s on 16 vCPUs (AMD EPYC).", "a search for a step's saddles with the learned potential PET-MAD (114 atoms): 2,343 s on 16 vCPUs (AMD EPYC).", "rev-vdW-DF2 search for a saddle and its ends in our DFT code, with the learned potential PET-MAD choosing the steps, 2 runs (114 atoms): 580 to 1,182 s each on 16 vCPUs (AMD EPYC).", "rev-vdW-DF2 relaxation of a slab in our DFT code (108 atoms): 32 s on 16 vCPUs (AMD EPYC).", "rev-vdW-DF2 single point on a slab in our DFT code, with a search for lower electronic states, 3 runs (108 to 114 atoms): 19 to 360 s each on 16 vCPUs (AMD EPYC).", "r²SCAN+rVV10 single point on a slab in our DFT code, with a search for lower electronic states, 2 runs (108 to 114 atoms): 115 to 273 s each on 16 vCPUs (AMD EPYC).", "optB88-vdW single point on a slab in our DFT code, with a search for lower electronic states, 2 runs (108 to 114 atoms): 45 to 77 s each on 16 vCPUs (AMD EPYC).", "RPBE single point on a slab in our DFT code, with a search for lower electronic states, 2 runs (108 to 114 atoms): 34 to 59 s each on 16 vCPUs (AMD EPYC).", "searches for saddles and their ends with a learned potential, and not DFT (114 atoms): 25 s on one shared H100.", "rev-vdW-DF2 force constants of an adsorbate by finite differences in our DFT code (114 atoms): 891 s on 16 vCPUs (AMD EPYC)."]}